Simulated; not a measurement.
{"material": "amorphous SiO₂/largely crystalline HfO₂ with an oxide layer of 75% Mg and 25% Ge", "family": "dipole layers between amorphous silica and largely crystalline hafnia", "design": {"dopant": "Ge", "codopant": "Mg", "share": 75}, "added_cations_1e14_per_cm2": {"Ge": 1.81, "Mg": 5.44}, "method": "Learned potentials made this structure. NEP89 quenched the two films, and PET-MAD relaxed them, and then, with every mass set to 25 u, melted the middle of the stack at 5000 K, held it at 3200 K for 4.5 ps, cooled it to 1400 K in 9 ps and then to 100 K, and relaxed it. r²SCAN at 500 eV (PAW, Γ point, dipole correction) then relaxed it for up to 12 steps, towards 0.12 eV/Å. Atoms tagged 0 stayed where the potentials put them, and those tagged 2 moved as one body. The undoped stacks' and crystalline oxides' values were calculated beforehand in the DFT code, with the same PAW files. A threshold shift is the vacuum step of a blank, which is the same stack with a layer of HfO₂, less this stack's.", "check_against_measurements": "This method missed its check: for six elements, differences between mean shifts were 0.32 V off, where 0.25 was allowed and predicting no change gives 0.44. That supports a large change's direction, and not its size. The other quantities are unchecked. No measured shift was compared for Ge.", "limits": "There is no silicon channel, gate metal or fixed charge, and the layer was put at the interface by hand. The potentials have no explicit long-range electrostatics. PET-MAD's energies favour large dipoles more than r²SCAN's do, so it probably exaggerates differences between layers. The slab's free faces can set its gap. The melt's height is fixed by an assumed volume for each oxide, which the added thickness mostly repeats.", "note": "This is one small glass. Its step scatters from glass to glass by 0.6 to 1.2 V, depending on the layer, so only the mean of many is a prediction. A state's shares are as the DFT code divides it among the atoms, and another division would give other shares.", "zero_of_the_shifts": "The blank only adds HfO₂ to HfO₂, which should shift nothing, yet its vacuum step lies 0.26 ± 0.05 V from that of the stack with no layer, for an unknown cause. So the zero of these shifts is unsure by about that much, and those from the blank were mostly more negative than the measured ones.", "threshold_shift_of_all_cells_V": {"mean": -0.305, "standard_error": 0.086, "cells": 127, "mean_from_the_stack_with_no_layer": -0.042}, "r2SCAN": {"vacuum_step_hafnia_less_silica_eV": -2.43, "slab_gap_eV": 2.813, "highest_filled_state_shares": {"Si": 0.03, "O": 0.95, "Hf": 0.0, "Mg": 0.02, "Ge": 0.0}, "lowest_empty_state_shares": {"Si": 0.0, "O": 0.39, "Hf": 0.61, "Mg": 0.0, "Ge": 0.0}, "threshold_shift_V": 0.288, "largest_force_left_eV_per_angstrom": 0.09, "dopants": {"Ge": {"effective_coordination_number": 4.17, "oxygen_bond_angstrom": 1.787, "share_of_its_oxygens_on_Si": 0.22, "share_of_its_oxygens_on_Hf": 0.78}, "Mg": {"effective_coordination_number": 4.15, "oxygen_bond_angstrom": 2.0, "share_of_its_oxygens_on_Si": 0.36, "share_of_its_oxygens_on_Hf": 0.77}}, "Si_O_Si_bridges": 42, "oxygens_on_one_Si": 12, "O_O_bonds": 0}, "structure_from_the_learned_potentials": {"cell_angstrom": [10.5, 10.5, 28.0], "elements": "Si Si O O O Si O Si Si O O Si O O Si O O O O O O Si O O Si Si Si Si O O O Si O O O O Si O Si O O O O O Si O O O Si O O Si O Si O O Si O O O Si O Si O O O O O Si O Si O Hf O Hf O O O O O O O O O Hf Hf Hf Hf O O O O O O O Hf Hf Hf O O O O O Hf Hf O O O O Hf O Hf O O O Hf O Hf Hf O Hf O O Hf O O O O Hf Hf Hf O Hf O O O O O Hf O Hf O O O O O Mg Mg Mg O Mg O Mg O O O O O O Mg Ge Ge", "tags": "110100111011100001001011010000100110001000000011011111000101111100111011111111111121212121222112112221222221222212122122121212212121112121111222111111111111111111", "positions_angstrom": [[9.58, 6.449, 12.592], [5.674, 7.488, 9.324], [6.332, 1.3, 5.026], [5.353, 3.344, 13.268], [5.314, 8.679, 8.233], [4.929, 1.329, 5.879], [4.352, 2.026, 11.296], [8.084, 2.815, 10.027], [3.039, 9.811, 13.646], [9.841, 3.925, 6.753], [6.861, 3.136, 11.061], [5.366, 7.625, 13.821], [1.724, 3.97, 11.96], [1.359, 10.039, 5.272], [8.41, 9.022, 7.22], [3.289, 8.158, 5.453], [5.456, 6.79, 6.249], [9.55, 2.662, 10.763], [3.045, 9.826, 7.465], [9.927, 9.384, 6.791], [4.475, 6.537, 9.815], [8.284, 3.799, 7.214], [1.849, 1.518, 10.494], [2.716, 3.274, 14.396], [10.483, 0.13, 5.918], [7.402, 8.478, 11.677], [7.74, 1.018, 5.8], [6.879, 6.454, 6.944], [4.402, 2.863, 5.96], [0.426, 1.409, 6.788], [0.688, 1.954, 13.25], [3.821, 6.833, 6.232], [3.861, 0.31, 5.189], [7.119, 4.685, 15.197], [8.879, 10.354, 14.389], [8.003, 7.577, 6.615], [0.567, 2.962, 7.179], [3.082, 6.84, 7.71], [0.339, 1.899, 10.023], [7.867, 2.301, 6.787], [8.279, 9.181, 8.812], [9.19, 0.723, 5.046], [6.716, 6.516, 8.563], [3.444, 5.372, 5.605], [4.472, 10.071, 8.239], [1.948, 3.514, 6.605], [2.996, 10.336, 12.132], [4.03, 0.018, 9.732], [2.856, 9.693, 5.835], [8.408, 7.282, 11.816], [10.172, 0.405, 9.728], [3.369, 5.778, 8.908], [6.205, 8.186, 10.666], [1.413, 3.352, 13.428], [8.104, 3.951, 8.806], [0.556, 2.949, 8.797], [3.469, 4.04, 6.555], [2.097, 6.467, 15.771], [7.447, 10.14, 6.582], [6.568, 8.659, 13.173], [5.77, 2.376, 12.006], [3.626, 0.408, 14.668], [1.633, 5.508, 11.42], [2.439, 6.496, 12.344], [3.98, 4.497, 8.06], [5.157, 0.792, 7.413], [2.123, 5.44, 9.844], [7.753, 1.282, 9.489], [3.275, 0.869, 10.9], [7.414, 4.981, 6.519], [8.617, 10.438, 9.82], [8.18, 9.842, 11.286], [8.797, 7.15, 17.926], [0.567, 4.473, 14.375], [8.017, 10.255, 19.101], [0.615, 1.111, 16.359], [3.6, 8.721, 17.02], [7.42, 2.754, 17.568], [4.76, 4.354, 15.747], [2.225, 8.313, 19.408], [5.59, 6.268, 17.977], [9.805, 0.68, 18.977], [2.496, 9.579, 22.966], [8.285, 5.301, 17.288], [2.493, 2.895, 21.44], [2.355, 0.114, 16.399], [5.993, 8.144, 21.446], [9.228, 4.732, 15.241], [4.244, 6.741, 20.96], [8.241, 0.454, 17.202], [9.495, 9.575, 22.97], [7.743, 9.263, 21.153], [2.493, 1.519, 22.913], [9.464, 8.682, 19.337], [5.865, 0.708, 18.523], [4.246, 0.23, 22.537], [2.041, 7.329, 17.541], [9.627, 2.245, 17.494], [2.494, 6.77, 22.915], [0.744, 9.262, 21.15], [0.747, 6.742, 20.959], [6.379, 1.039, 12.676], [0.744, 4.013, 21.147], [5.994, 2.896, 21.44], [7.745, 0.228, 22.539], [2.491, 4.328, 22.967], [7.742, 6.743, 20.959], [2.624, 5.612, 18.475], [4.243, 1.492, 20.956], [7.744, 5.479, 22.539], [0.746, 1.491, 20.954], [9.494, 2.895, 21.44], [0.591, 3.831, 17.108], [5.995, 4.324, 22.969], [7.066, 8.534, 18.466], [4.243, 5.479, 22.541], [7.745, 1.491, 20.956], [6.366, 4.513, 17.182], [0.745, 5.478, 22.538], [9.494, 6.766, 22.913], [0.884, 9.866, 19.078], [4.244, 4.013, 21.152], [0.943, 9.1, 17.206], [9.494, 8.145, 21.444], [6.189, 9.853, 16.063], [4.247, 9.265, 21.149], [9.494, 1.515, 22.909], [1.692, 9.345, 14.478], [2.495, 8.146, 21.443], [5.513, 8.219, 17.081], [0.745, 0.23, 22.536], [3.671, 1.751, 16.783], [3.957, 1.898, 18.701], [9.009, 7.794, 16.212], [5.993, 9.573, 22.974], [2.447, 3.096, 19.371], [9.495, 4.326, 22.967], [2.456, 0.434, 18.52], [6.964, 0.046, 14.281], [9.751, 3.304, 19.266], [0.876, 4.574, 18.91], [5.995, 1.513, 22.907], [7.745, 4.013, 21.15], [5.991, 6.764, 22.915], [0.034, 5.895, 11.412], [0.174, 6.41, 18.213], [1.822, 7.189, 13.975], [4.289, 2.323, 14.958], [10.056, 8.822, 14.948], [5.405, 6.134, 13.175], [4.332, 5.351, 19.305], [6.249, 1.719, 15.331], [2.071, 4.502, 15.782], [5.167, 3.595, 18.699], [5.74, 7.332, 15.35], [8.772, 5.313, 13.413], [9.128, 2.804, 15.533], [10.366, 7.402, 13.646], [3.978, 8.438, 13.664], [10.102, 1.361, 14.613], [5.654, 4.763, 14.249], [6.63, 1.183, 16.963]]}, "structure_after_r2SCAN": {"cell_angstrom": [10.5, 10.5, 28.0], "elements": "Si Si O O O Si O Si Si O O Si O O Si O O O O O O Si O O Si Si Si Si O O O Si O O O O Si O Si O O O O O Si O O O Si O O Si O Si O O Si O O O Si O Si O O O O O Si O Si O Hf O Hf O O O O O O O O O Hf Hf Hf Hf O O O O O O O Hf Hf Hf O O O O O Hf Hf O O O O Hf O Hf O O O Hf O Hf Hf O Hf O O Hf O O O O Hf Hf Hf O Hf O O O O O Hf O Hf O O O O O Mg Mg Mg O Mg O Mg O O O O O O Mg Ge Ge", "tags": "110100111011100001001011010000100110001000000011011111000101111100111011111111111121212121222112112221222221222212122122121212212121112121111222111111111111111111", "positions_angstrom": [[9.721, 6.553, 12.506], [5.693, 7.498, 9.327], [6.332, 1.3, 5.026], [5.509, 3.443, 13.246], [5.314, 8.679, 8.233], [4.929, 1.329, 5.879], [4.385, 2.112, 11.292], [8.123, 2.821, 10.009], [3.216, 9.906, 13.63], [9.841, 3.925, 6.753], [6.906, 3.181, 11.024], [5.532, 7.719, 13.808], [1.898, 4.073, 11.945], [1.359, 10.039, 5.272], [8.41, 9.022, 7.22], [3.289, 8.158, 5.453], [5.456, 6.79, 6.249], [9.577, 2.654, 10.77], [3.045, 9.826, 7.465], [9.927, 9.384, 6.791], [4.499, 6.544, 9.815], [8.284, 3.799, 7.214], [1.878, 1.546, 10.503], [2.954, 3.393, 14.37], [10.483, 0.13, 5.918], [7.48, 8.518, 11.626], [7.74, 1.018, 5.8], [6.879, 6.454, 6.944], [4.402, 2.863, 5.96], [0.426, 1.409, 6.788], [0.904, 2.09, 13.267], [3.821, 6.833, 6.232], [3.861, 0.31, 5.189], [7.357, 4.811, 15.126], [9.087, 10.519, 14.288], [8.003, 7.577, 6.615], [0.567, 2.962, 7.179], [3.082, 6.84, 7.71], [0.366, 1.9, 10.017], [7.867, 2.301, 6.787], [8.279, 9.181, 8.812], [9.19, 0.723, 5.046], [6.716, 6.516, 8.563], [3.444, 5.372, 5.605], [4.472, 10.071, 8.239], [1.948, 3.514, 6.605], [3.098, 10.409, 12.125], [4.063, 0.068, 9.724], [2.856, 9.693, 5.835], [8.532, 7.359, 11.74], [10.208, 0.408, 9.704], [3.406, 5.79, 8.892], [6.254, 8.192, 10.668], [1.636, 3.482, 13.426], [8.104, 3.951, 8.806], [0.556, 2.949, 8.797], [3.469, 4.04, 6.555], [2.375, 6.633, 15.729], [7.447, 10.14, 6.582], [6.73, 8.731, 13.148], [5.819, 2.448, 11.972], [3.852, 0.507, 14.626], [1.759, 5.591, 11.379], [2.577, 6.604, 12.27], [3.98, 4.497, 8.06], [5.157, 0.792, 7.413], [2.154, 5.459, 9.801], [7.789, 1.298, 9.456], [3.325, 0.937, 10.883], [7.414, 4.981, 6.519], [8.65, 10.456, 9.786], [8.217, 9.908, 11.271], [9.138, 7.313, 17.873], [0.829, 4.658, 14.349], [8.352, 10.432, 19.027], [0.902, 1.272, 16.344], [3.918, 8.898, 16.979], [7.738, 2.929, 17.513], [5.008, 4.484, 15.736], [2.581, 8.52, 19.364], [5.937, 6.438, 17.934], [10.124, 0.876, 18.965], [2.869, 9.798, 22.91], [8.6, 5.478, 17.176], [2.867, 3.114, 21.385], [2.642, 0.277, 16.38], [6.367, 8.363, 21.39], [9.467, 4.928, 15.157], [4.618, 6.959, 20.904], [8.596, 0.632, 17.133], [9.869, 9.794, 22.915], [8.117, 9.481, 21.098], [2.867, 1.738, 22.857], [9.813, 8.856, 19.282], [6.214, 0.872, 18.458], [4.62, 0.448, 22.482], [2.357, 7.51, 17.494], [9.968, 2.457, 17.466], [2.868, 6.988, 22.86], [1.118, 9.481, 21.095], [1.12, 6.96, 20.904], [6.409, 1.105, 12.64], [1.117, 4.231, 21.092], [6.368, 3.115, 21.385], [8.119, 0.447, 22.483], [2.865, 4.546, 22.911], [8.116, 6.961, 20.904], [2.977, 5.825, 18.452], [4.616, 1.71, 20.901], [8.118, 5.698, 22.484], [1.12, 1.709, 20.899], [9.868, 3.114, 21.384], [0.993, 3.964, 17.108], [6.369, 4.542, 22.914], [7.405, 8.7, 18.412], [4.617, 5.698, 22.486], [8.119, 1.71, 20.9], [6.667, 4.685, 17.124], [1.118, 5.697, 22.482], [9.868, 6.985, 22.858], [1.214, 10.057, 19.037], [4.618, 4.232, 21.097], [1.271, 9.284, 17.198], [9.868, 8.364, 21.389], [6.514, 9.983, 16.006], [4.621, 9.484, 21.093], [9.868, 1.734, 22.853], [1.871, 9.454, 14.459], [2.869, 8.364, 21.388], [5.826, 8.394, 17.036], [1.119, 0.448, 22.481], [4.004, 1.894, 16.732], [4.317, 2.057, 18.637], [9.345, 7.954, 16.159], [6.367, 9.792, 22.919], [2.83, 3.299, 19.328], [9.868, 4.544, 22.912], [2.784, 0.635, 18.496], [7.17, 0.152, 14.189], [10.088, 3.526, 19.238], [1.256, 4.752, 18.875], [6.369, 1.732, 22.852], [8.118, 4.232, 21.095], [6.365, 6.983, 22.86], [0.169, 5.983, 11.348], [0.503, 6.571, 18.165], [1.985, 7.281, 13.914], [4.544, 2.432, 14.895], [10.268, 8.986, 14.799], [5.564, 6.232, 13.159], [4.687, 5.535, 19.258], [6.547, 1.846, 15.258], [2.386, 4.662, 15.742], [5.513, 3.767, 18.664], [5.955, 7.45, 15.327], [8.956, 5.39, 13.321], [9.449, 3.014, 15.529], [10.514, 7.499, 13.567], [4.148, 8.529, 13.644], [10.315, 1.505, 14.622], [5.868, 4.859, 14.212], [6.987, 1.359, 16.89]]}, "run_times": ["melt and quench of 2 cells with the learned potential PET-MAD, 64 runs (162 atoms): 1,965 to 5,062 s each on 4 vCPUs (AMD EPYC, Intel Xeon).", "r²SCAN relaxation, 128 runs (162 atoms): 95 to 1,274 s each on 16 vCPUs (AMD EPYC, Intel Xeon).", "HSE06 single point, 3 runs (162 atoms): 422 to 584 s each on 16 vCPUs (AMD EPYC)."]}